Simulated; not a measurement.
{"formula": "Pr2Br5", "space_group": "P2_1/m", "property": "band gap and magnetic moments under pressure", "method": {"name": "r²SCAN+rVV10, from cells of slightly less and more volume with the shape and atoms relaxed, at 0 K", "program": "our DFT code", "known_error": "In our tests of r²SCAN on nine mostly stiff crystals without moments, the gap's dE/d ln V was on average 1.0 eV from the measured one and its dE/dP 7 meV per GPa, though a soft crystal's error per GPa can be many times that, and those tests say nothing of a magnet's slopes; none of those tests used our PAW files with 4f in the core."}, "notes": ["With 4f held in the core, the band edges are those of the other electrons, and the real crystal may have a 4f level between them.", "The remaining notes are on the crystal's structure and ground state.", "Pr is calculated as trivalent, with its 4f electrons held in the core, so their moment and levels are left out. Its PAW file is pslibrary's, regenerated with an added f projector that was set by agreement with VASP.", "r²SCAN+rVV10 can choose the wrong magnetic order, or give one to a crystal that really has none."], "caution": "Some of these results are doubtful; see the notes after them.", "values": {"gap_slope_with_pressure_meV_per_GPa": -38.9, "gap_slope_with_log_volume_eV": 1.08, "least_direct_gap_slope_with_log_volume_eV": 0.2, "log_moment_slope_with_log_volume": 0.11, "hydrostatic_bulk_modulus_GPa": 27.8}, "structure": {"cell": {"a": 7.809, "b": 4.186, "c": 13.334, "beta": 91.17}, "sites": [["Pr", "2e", 0.0754, 0.25, 0.3404], ["Pr", "2e", 0.576, 0.25, 0.8387], ["Br", "2e", 0.149, 0.25, 0.1187], ["Br", "2e", 0.1711, 0.25, 0.7291], ["Br", "2e", 0.4568, 0.25, 0.3236], ["Br", "2e", 0.6509, 0.25, 0.0695], ["Br", "2e", 0.8072, 0.25, 0.51]], "relaxed_in": "r²SCAN+rVV10", "starting_structure": "a calculated one from the Materials Project"}, "ground_state": {"method": "r²SCAN+rVV10", "program": "our DFT code", "energy_above_hull_meV_per_atom": 0, "band_gap_eV": 0.59, "magnetic_order_without_4f_moments": "antiferromagnetic", "kind_of_order_is_decided_in_this_method": false}, "notes_on_the_results": {"notes": ["With 2% less and more volume (steps of 0.02 in ln V), and the shape and atoms relaxed, in the same magnetic order, the pressure changes by +0.61 and −0.50 GPa, which is a bulk modulus of 27.8 GPa. Each 1% of volume changes a by 0.47%, b by 0.17% and c by 0.35%, and the angles too.", "The r²SCAN+rVV10 gap changes by −19 meV when squeezed and by +24 meV when stretched, so dE/d ln V is 1.08 eV and dE/dP is −38.9 meV per GPa.", "The least direct gap changes by −4 meV when squeezed and by +4 meV when stretched, so its dE/d ln V is 0.20 eV and its dE/dP is −7.1 meV per GPa.", "The integral of the spin density's size, which is 0.14 μB per atom, changes by −0.21% when squeezed and by +0.22% when stretched, so d ln m/d ln V is 0.11.", "A slope of under 1 eV in the volume is within the method's error, so even its sign is unsure.", "The remaining notes are on the crystal's structure and ground state.", "The magnetic order is undecided, since the lowest states are too close to rank with confidence.", "The gap depends on the order: in r²SCAN+rVV10 and on the same k-points, another state, with a net moment of 1.0 μB per formula unit, has a gap that is 0.24 eV narrower.", "Where a spin is spread over several atoms, as here, the gap in r²SCAN+rVV10 was typically about half of HSE06's in our tests."]}, "run_times": {"this_property": ["Our DFT code, r²SCAN+rVV10 relaxation in a fixed cell, 9 runs (28 atoms, 48 k-points, spin-polarised): from 42 s (4 steps) to 63 s (5 steps) on 16 vCPUs (AMD EPYC), summing to 8.0 min.", "Our DFT code, r²SCAN+rVV10 single point with band energies, 3 runs (28 atoms, 48 k-points, bands at 25 k-points, spin-polarised): 31 to 58 s each on 16 vCPUs, summing to 2.0 min.", "Together these used 2.7 vCPU-hours."]}}